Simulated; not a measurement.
{"formula": "Sr3Ta2MoO9", "space_group": "P-3m1", "property": "plasma frequency and Fermi velocity", "method": {"name": "r²SCAN+U (U = 2.7 eV on Mo)", "program": "The DFT code and BoltzTraP2 26.3.1", "known_error": "In our tests on 28 metals, its plasma frequencies missed the measured ones by 13% in the median and were mostly too high, most of all in the magnets Fe and FeSn, at 1.7 and 2.6 times the measured."}, "notes": ["BoltzTraP2 interpolated the bands from 336 irreducible k-points. The sums over the Fermi surface are at 300 K, without spin–orbit coupling. The plasma frequency is Drude's, unscreened. All electrons are taken to have one mean free path λ, which isn't calculated. Correlations that make electrons heavier are left out.", "These figures depend on the U, and this method can leave a real Mott insulator metallic.", "These are the figures of the magnetic order that is given, and can change much with that order.", "The remaining notes are on the crystal's structure and ground state.", "r²SCAN+U can choose the wrong magnetic order, or give one to a crystal that really has none."], "caution": "The crystal's structure or ground state is in some doubt; see the notes after the results.", "structure": {"cell": {"a": 5.712, "c": 7.02}, "sites": [["Sr", "1a", 0, 0, 0], ["Sr", "2d", "1/3", "2/3", 0.3404], ["Ta", "2d", "1/3", "2/3", 0.8318], ["Mo", "1b", 0, 0, 0.5], ["O", "3e", 0.5, 0, 0], ["O", "6i", 0.1702, 0.8298, 0.6741]], "relaxed_in": "r²SCAN+U (U = 2.7 eV on Mo)", "starting_structure": "a calculated one from the Alexandria database"}, "values": {"plasma_frequency_eV": 2.56, "rms_fermi_velocity_1e5_m_per_s": 5.23, "resistivity_times_mean_free_path_1e-16_ohm_m2": 41.3, "lowest_plasma_frequency_eV": 2.28, "highest_plasma_frequency_eV": 2.68, "resistivity_times_mean_free_path_along_best_axis_1e-16_ohm_m2": 38.6, "resistivity_times_mean_free_path_along_worst_axis_1e-16_ohm_m2": 48.2, "spin_polarisation_of_current_percent": -100}, "ground_state": {"method": "r²SCAN+U", "program": "dft", "energy_above_hull_meV_per_atom": 84, "magnetic_order": "ferromagnetic"}, "notes_on_the_results": {"notes": ["The plasma frequency is 2.68 eV in the ab plane and 2.28 along c, with a root mean square of 2.56.", "The resistivity times λ is 38.6 × 10⁻¹⁶ Ω m² in the ab plane and 48.2 along c, with a harmonic mean of 41.3.", "The mean plasma frequency is 0.00 eV for the majority spin and 2.56 eV for the minority spin, which add in squares. In these sums the two spins have 0.00 and 0.12 states per eV and atom. With one relaxation time, the current's spin polarisation is 100%, in favour of the minority spin.", "The remaining notes are on the crystal's structure and ground state.", "The lowest calculated mixture of competing phases rests on the fitted energy of Mo, with which that metal's compounds are usually off by 0.1 eV for each of its atoms, and seldom by over 0.3. Alloys and other metal-rich compounds of Mo are left out in r²SCAN+U, and one of them might lower the mixture.", "The Mo ions lie on a symmetry axis and, by a rough count from the net moment, may have their d level partly filled, and no run started from a Jahn–Teller distortion that alternates from ion to ion. So r²SCAN+U could have missed a gap that needs such a distortion, or an order of the orbitals or charges.", "The ground state's Fermi level lies about 0.9 eV above a gap of about 1.1 eV, with 1 electron between them for every 15 atoms.", "The crystal comes out as a metal with its U, which suits insulators: a U favours moments, and an order of charges or orbitals that would open a gap can be missed."]}, "run_times": {"this_property": ["r²SCAN+U single point with band energies, 5 runs (15 atoms, 525 k-points, spin-polarised): from 22 s (bands at 55 k-points) to 56 s (bands at 320 k-points) on 16 vCPUs (AMD EPYC), summing to 3.0 min.", "BoltzTraP2, band interpolation and Boltzmann transport, 3 runs (15 atoms, 6 bands): from 3 s (55 irreducible k-points) to 4 s (336 irreducible k-points) on 4 vCPUs (Intel Xeon), summing to 10 s.", "Together these used 49 vCPU-minutes."]}}